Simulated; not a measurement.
{"formula": "Ba2Zn3Ge", "space_group": "Fmmm", "property": "relaxed structure and formation energy", "method": {"name": "r²SCAN", "program": "dft", "known_error": "On alloys and other crystals with few anions or none in our tests, it missed measured formation enthalpies by 0.05 eV per atom and volumes by 1.5% on average. Its competing phases and elements may have used any of our builds. Put on one zero, their energies agreed within 0.13 meV per atom in nine of ten, but about one magnetic run in fifty ended in another state."}, "notes": ["A learned potential took the relaxation's first steps, and DFT finished it. No distortion of lower symmetry was looked for, except any that an order of spins or orbitals brings, so the crystal may be unstable against one.", "The hull is built from a list of measured and predicted phases of these elements, in the same method. Most of those were relaxed by a learned potential and then loosely by DFT, which in a few left the potential's cell as it was.", "The states at the Fermi level are averaged over about 0.1 eV.", "A label such as Ba1 counts that element's sites, in the structure's order.", "The formation energy is relative to bcc Ba, hcp Zn and diamond Ge.", "Our list of phases has no other structure of this formula, so none was compared."], "structure": {"cell": {"a": 9.073, "b": 9.547, "c": 15.536}, "sites": [["Ba", "8f", 0.25, 0.25, 0.25], ["Ba", "8h", 0, 0.2315, 0], ["Zn", "8i", 0, 0, 0.1716], ["Zn", "16n", 0.2403, 0, 0.416], ["Ge", "8i", 0, 0, 0.3349]], "relaxed_in": "r²SCAN", "before_relaxation": {"source": "a calculated one from the Alexandria database", "space_group": "Fmmm", "cell": {"a": 9.185, "b": 9.545, "c": 15.747}, "sites": [["Ba", "8f", 0.25, 0.25, 0.25], ["Ba", "8h", 0, 0.2315, 0], ["Zn", "8i", 0, 0, 0.1715], ["Zn", "16n", 0.24, 0, 0.4161], ["Ge", "8i", 0, 0, 0.3348]]}}, "values": {"formation_energy_eV_per_atom": -0.381, "energy_above_hull_meV_per_atom": 58, "cohesive_energy_eV_per_atom": 2.44, "band_gap_eV": 0.0, "states_at_fermi_level_per_eV_per_atom": 0.37, "unenhanced_sommerfeld_coefficient_mJ_per_K2_per_mol_of_atoms": 0.88, "density_g_per_cm3": 5.36, "volume_Å3_per_atom": 28.04, "magnetic_order": "none", "dimensions_of_bonding": 3, "is_polar": false, "nearest_neighbours_Å": {"Zn–Ge": 2.52, "Ba–Zn": 3.46}, "neighbours": {"Ba1": "8 Zn (4 at 3.51 and 4 at 3.52 Å) and 4 Ge at 3.55 Å", "Ba2": "10 Zn (2 at 3.46, 4 at 3.48 and 4 at 3.61 Å) and 2 Ge at 3.63 Å", "Zn1": "1 Ge at 2.54 Å, 2 Zn at 2.72 Å and 6 Ba (2 at 3.46 and 4 at 3.51 Å)", "Zn2": "1 Ge at 2.52 Å, 2 Zn at 2.61 and 2.72 Å and 6 Ba (2 at 3.48, 2 at 3.52 and 2 at 3.61 Å)", "Ge": "3 Zn (2 at 2.52 and 1 at 2.54 Å) and 6 Ba (4 at 3.55 and 2 at 3.63 Å)"}, "lowest_mixture_of_other_formulas": [{"formula": "BaZn5", "space_group": "Cmcm", "share_of_atoms": 0.5, "formation_energy_eV_per_atom": -0.26, "structure_is_from": "the Materials Project"}, {"formula": "Ba2Ge", "space_group": "Pnma", "share_of_atoms": 0.25, "formation_energy_eV_per_atom": -0.64, "structure_is_from": "the Materials Project"}, {"formula": "BaZnGe", "space_group": "P6_3/mmc", "share_of_atoms": 0.25, "formation_energy_eV_per_atom": -0.596, "structure_is_from": "the Materials Project"}], "energy_above_that_mixture_meV_per_atom": 58}, "notes_on_the_results": {"notes": ["No lower state came from starting with parallel spins."]}, "run_times": {"relaxation_and_ground_state": ["The learned potential PET-MAD, first guess at the structure, which DFT may not use (12 atoms): 13 s on 4 vCPUs (AMD EPYC).", "r²SCAN single point, 2 runs (12 atoms): 14 s (128 k-points, light settings) and 32 s (32 k-points, spin-polarised) on 4 vCPUs (AMD EPYC).", "r²SCAN single point, 3 runs (12 atoms): from 9 s (128 k-points, spin-polarised, light settings) to 11 s (288 k-points) on 16 vCPUs (AMD EPYC), summing to 31 s.", "r²SCAN relaxation (12 atoms, 128 k-points, 6 steps): 14 s on 16 vCPUs (AMD EPYC).", "r²SCAN single point with band energies (12 atoms, 147 k-points, bands at 110 k-points): 12 s on 16 vCPUs (AMD EPYC).", "Together these used 19 vCPU-minutes."]}}